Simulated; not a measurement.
{"material": "C2/m CoGe(110) on I4₁md NbP(001)", "family": "joints between two conductors", "design": {"substrate": "NbP", "film": "CoGe", "fit": 1}, "method": "One abrupt interface between two stoichiometric slabs in vacuum, at 0 K, with the film strained to the substrate. Indices are on the axes of each space group's standard setting. Each crystal was relaxed beforehand in r²SCAN+rVV10 in VASP. The learned potential PET-MAD ranked its faces and endings, and with D3 chose the arrangement, and but for magnetic metals and some other magnets set the film's thinning and inner displacements and each slab's far face, which DFT holds as they are. On earlier builds of our DFT code (PAW, 480 eV, dipole correction), r²SCAN+rVV10 first relaxed up to 6 Å on each side of the interface, and the same atoms of each slab alone, for up to three pairs of endings. The reported pair is the one that then had the highest work of separation less the cost of its two cuts, which is the potential's less what the bare slabs gain in DFT. The (001) of NbP is cut with its metal outermost. Wherever its bare slab's outer plane isn't yet wholly of P, the method starts that slab again with its outer bilayer slid and turned over, so that each Nb lies over an atom of P in the next bilayer, and each P over one of Nb. The film is then joined to the substrate again. PET-MAD, with D3, tries 48 placings of the two relaxed slabs as rigid bodies, and r²SCAN+rVV10 relaxes the best. That cell ends 0.15 J/m² below the first, so it's reported, and its positions from the learned potential are that placing's. In the reported joined cell, NbP's outer plane is wholly of P. The other bare slab is the search's own, and may not be its lowest.", "check_against_measurements": {"summary": "The works were compared with published values for 30 pairs. The 6 pairs of solid elements, whose values rest on estimated surface energies, were 0.27 J/m² off (root mean square), but the 24 of a metal on a carbide, nitride or boride, mostly measured as liquid drops and then raised by 28% (the median by which the solid metals' calculated surface energies exceed their liquids' measured surface tensions), were 1.3 J/m² too high on average, and their differences hardly beat predicting none (1.15 against 1.26 J/m²). The work functions of 41 faces, nearly all of elements, were 0.31 eV off, and 0.11 eV too low on average. Works between other compounds, and the distance, are unchecked. About a fifth of the library was added after this comparison: most of its magnets, ordered alloys and semimetals, every crystal of over 24 atoms, and those with Pr, Nd or a noble gas.", "properties": {"work of separation": {"bar": "missed, with an error in a change of 1.18 J/m², against a bar of 0.45 and 1.44 for predicting no change", "least_change_taken_as_resolved": "1.45 J/m²"}, "contact potential": {"bar": "missed, with an error in a change of 0.41 eV, against a bar of 0.30 and 0.82 for predicting no change", "least_change_taken_as_resolved": "0.45 eV"}}}, "warnings": ["Nothing tests how far the two crystals would react in time, or whether this interface could be grown. Other faces, endings or oxygen contents can give very different values."], "caution": "Some of these results are doubtful; see the notes after them.", "substrate": {"formula": "NbP", "space_group": "I4_1md", "lattice_lengths_A": [3.334, 3.334, 11.399], "face": "(001)", "cells_in_the_ending": 1, "outer_planes_before_relaxing": "Nb, P at 0.9 Å, Nb at 2.8 Å", "on_the_relaxed_bare_face": "each element's outermost atom lies at a depth of 0.0 Å for P and 0.9 Å for Nb", "bare_work_function_eV": 4.59}, "film": {"formula": "CoGe", "space_group": "C2/m", "lattice_lengths_A": [11.555, 3.704, 4.861], "face": "(110)", "cells_in_the_ending": 1, "outer_planes_before_relaxing": "CoGe, Co₂ at 0.7 Å, CoGe at 1.4 Å, Ge at 2.2 Å", "on_the_relaxed_bare_face": "each element's outermost atom lies at a depth of 0.0 Å for Ge and 0.2 Å for Co", "note": "The lattice lengths are the unstrained crystal's, and the bare levels the strained film's.", "bare_work_function_eV": 4.92}, "fit": "2 cells of CoGe(110) on 5 of NbP(001), with [001] along [1-10], in 55.6 Å² and 114 atoms; the film is strained by −0.1% and −4.5% in the plane and +2.1% along its normal", "values": {"work_of_separation_J_per_m2": 2.67, "shortest_distance_across_A": 2.07, "contact_potential_eV": 0.33}, "standard_errors": {}, "definitions": {"work_of_separation_J_per_m2": "The energy to part the interface into two relaxed slabs, with the film still strained.", "shortest_distance_across_A": "The shortest distance between an atom of the substrate and one of the film.", "contact_potential_eV": "The film's work function less the substrate's, on the bare faces that join."}, "search": ["the learned potential PET-MAD, with D3's dispersion, relaxed 48 placings of 3 pairs of endings, and has a work of separation of 4.09 J/m² for the first joined cell, against its own bare slabs", "NbP ends, before relaxing and in one cell of its face, in Nb, P at 0.9 Å, Nb at 2.8 Å", "CoGe ends, before relaxing and in one cell of its face, in CoGe, Co₂ at 0.7 Å, CoGe at 1.4 Å, Ge at 2.2 Å"], "other_endings": ["ranked 0.38 J/m² behind, before the first pair was started again, was the pair with CoGe ending in Ge, CoGe at 0.8 Å, Co₂ at 1.5 Å, CoGe at 2.2 Å", "ranked 0.65 J/m² behind, before the first pair was started again, was the pair with CoGe ending in Ge, Ge at 0.5 Å, CoGe at 1.3 Å, Co₂ at 2.0 Å", "only the first pair of endings was started again, so the others' values aren't given"], "bonding": "shortest distance across 2.07 Å (Co–P, the film's atom first); contacts within 1.17 times their covalent radii and 0.7 Å of both atoms' shortest: Co–P 18.0 per nm² at 2.07–2.54 Å, Ge–P 1.8 per nm² at 2.54 Å, Co–Nb 9.0 per nm² at 2.70–3.12 Å, Ge–Nb 3.6 per nm² at 2.90–2.98 Å", "structure": {"cell_A": [[3.334, 3.334, 0.0], [-10.003, 6.669, 0.0], [0.0, 0.0, 40.96]], "symbols": "P Nb P Nb P Nb P Nb P Nb P Nb P Nb P Nb P Nb P Nb P Nb P Nb P Nb P Nb P Nb P Nb P Nb P Nb P Nb P Nb P Nb P Nb P Nb P Nb P Nb Ge Ge Co Ge Co Co Ge Co Ge Ge Co Ge Co Co Ge Co Ge Ge Co Ge Co Co Ge Co Ge Ge Co Ge Co Co Ge Co Ge Ge Co Ge Co Co Ge Co Ge Ge Co Ge Co Co Ge Co Ge Ge Co Ge Co Co Ge Co Ge Ge Co Ge Co Co Ge Co", "substrate_atoms": 50, "positions_from_the_learned_potential_A": [[-5.0, 8.33, 6.77], [-6.67, 6.66, 7.65], [-6.67, 8.33, 9.59], [-8.33, 6.66, 10.55], [-6.67, 6.67, 12.44], [-5.0, 8.34, 13.38], [-5.0, 6.67, 15.28], [-6.67, 5.0, 16.17], [0.0, 1.67, 18.87], [-1.67, 3.34, 18.0], [-1.67, 4.99, 6.77], [-3.33, 3.33, 7.65], [-3.33, 4.99, 9.59], [-1.67, 6.66, 10.55], [-3.33, 3.33, 12.44], [-1.67, 5.0, 13.38], [-1.67, 3.33, 15.28], [-0.0, 5.0, 16.17], [-6.67, 5.0, 18.87], [-8.34, 6.67, 18.0], [-5.0, 4.99, 6.77], [-3.33, 6.66, 7.65], [-6.67, 4.99, 9.59], [-5.0, 6.66, 10.55], [-3.33, 6.67, 12.44], [-5.0, 5.0, 13.38], [-5.0, 3.33, 15.28], [-3.33, 5.0, 16.17], [0.0, 5.0, 18.88], [-5.0, 3.34, 18.0], [-8.34, 8.33, 6.77], [-6.67, 9.99, 7.65], [0.0, 1.66, 9.59], [1.67, 3.33, 10.55], [0.0, 0.0, 12.44], [1.67, 1.67, 13.38], [-8.34, 6.67, 15.28], [-6.67, 8.34, 16.17], [-6.67, 8.34, 18.88], [-5.0, 6.67, 18.0], [-1.67, 1.66, 6.77], [0.0, 3.33, 7.65], [0.0, 4.99, 9.59], [-1.67, 3.33, 10.55], [-0.0, 3.33, 12.44], [-1.67, 1.67, 13.38], [1.67, 3.33, 15.28], [-0.0, 1.67, 16.17], [-3.33, 5.0, 18.87], [1.67, 3.34, 18.0], [-6.19, 6.83, 34.19], [-9.05, 6.17, 33.69], [-4.65, 5.41, 32.94], [-3.08, 7.18, 32.82], [-7.0, 6.07, 32.14], [-5.29, 7.74, 32.15], [-7.48, 8.35, 31.49], [-9.26, 6.8, 31.36], [-5.17, 5.95, 30.64], [-7.98, 5.33, 30.08], [-3.92, 4.5, 29.26], [-2.34, 6.28, 29.22], [-6.18, 5.22, 28.56], [-4.52, 6.89, 28.56], [-6.69, 7.51, 27.89], [-8.46, 5.95, 27.84], [-4.42, 5.13, 27.02], [-3.85, 7.82, 26.51], [-6.45, 8.66, 25.71], [-8.21, 7.1, 25.64], [-5.38, 4.37, 24.97], [-3.73, 6.04, 24.97], [-5.9, 6.62, 24.22], [-4.34, 8.43, 24.27], [-6.83, 9.25, 23.45], [-3.0, 6.96, 22.95], [-5.53, 7.78, 22.06], [-7.33, 6.3, 21.75], [-7.87, 8.56, 21.5], [-9.53, 6.85, 21.44], [-4.99, 5.72, 20.61], [-3.45, 7.51, 20.81], [0.47, 5.16, 34.19], [-2.38, 4.51, 33.69], [2.02, 3.75, 32.94], [0.26, 2.18, 32.82], [-0.33, 4.4, 32.14], [-1.95, 2.74, 32.15], [-4.14, 3.35, 31.49], [-2.59, 5.14, 31.36], [1.5, 4.28, 30.64], [-1.31, 3.66, 30.08], [2.75, 2.84, 29.26], [0.99, 1.28, 29.22], [0.49, 3.55, 28.56], [-1.18, 1.89, 28.56], [-3.36, 2.51, 27.89], [-1.79, 4.28, 27.84], [2.25, 3.46, 27.02], [-0.51, 2.82, 26.51], [-3.11, 3.66, 25.71], [-1.54, 5.43, 25.64], [1.29, 2.7, 24.97], [-0.4, 1.04, 24.97], [0.76, 4.96, 24.22], [-1.01, 3.42, 24.27], [-3.49, 4.24, 23.45], [0.34, 1.95, 22.95], [-2.2, 2.78, 22.06], [-0.67, 4.63, 21.75], [-4.54, 3.56, 21.5], [-2.87, 5.18, 21.44], [1.68, 4.05, 20.61], [-0.12, 2.51, 20.81]], "relaxed_positions_A": [[-5.0, 8.33, 6.77], [-6.67, 6.66, 7.65], [-6.67, 8.33, 9.59], [-8.33, 6.66, 10.55], [-6.67, 6.67, 12.44], [-5.0, 8.34, 13.38], [-5.01, 6.67, 15.28], [-6.67, 5.0, 16.12], [0.07, 1.63, 18.85], [-1.77, 3.25, 18.05], [-1.67, 4.99, 6.77], [-3.33, 3.33, 7.65], [-3.33, 4.99, 9.59], [-1.67, 6.66, 10.55], [-3.33, 3.33, 12.44], [-1.67, 5.0, 13.38], [-1.71, 3.31, 15.3], [-0.04, 4.96, 16.19], [-6.73, 5.07, 18.77], [-8.29, 6.71, 17.96], [-5.0, 4.99, 6.77], [-3.33, 6.66, 7.65], [-6.67, 4.99, 9.59], [-5.0, 6.66, 10.55], [-3.33, 6.67, 12.44], [-5.0, 5.0, 13.38], [-5.0, 3.33, 15.29], [-3.35, 5.0, 16.18], [-0.11, 4.95, 18.9], [-5.06, 3.32, 18.04], [-8.34, 8.33, 6.77], [-6.67, 9.99, 7.65], [0.0, 1.66, 9.59], [1.67, 3.33, 10.55], [0.0, 0.0, 12.44], [1.67, 1.67, 13.38], [-8.33, 6.68, 15.27], [-6.67, 8.36, 16.17], [-6.6, 8.33, 19.08], [-5.05, 6.7, 18.02], [-1.67, 1.66, 6.77], [0.0, 3.33, 7.65], [0.0, 4.99, 9.59], [-1.67, 3.33, 10.55], [0.0, 3.33, 12.44], [-1.67, 1.67, 13.38], [1.65, 3.34, 15.3], [-0.01, 1.66, 16.17], [-3.48, 4.95, 18.93], [1.69, 3.31, 18.06], [-6.01, 6.92, 33.84], [-8.87, 6.26, 33.34], [-4.47, 5.5, 32.59], [-2.9, 7.27, 32.47], [-6.82, 6.16, 31.79], [-5.11, 7.83, 31.8], [-7.3, 8.44, 31.14], [-9.08, 6.89, 31.01], [-4.99, 6.04, 30.29], [-7.8, 5.42, 29.73], [-3.74, 4.59, 28.91], [-2.16, 6.37, 28.87], [-6.0, 5.31, 28.21], [-4.34, 6.98, 28.21], [-6.51, 7.6, 27.54], [-8.28, 6.04, 27.49], [-4.24, 5.21, 26.67], [-3.67, 7.91, 26.16], [-6.29, 8.74, 25.31], [-8.03, 7.17, 25.28], [-5.24, 4.5, 24.61], [-3.56, 6.16, 24.6], [-5.74, 6.75, 23.9], [-4.18, 8.54, 23.83], [-6.85, 9.35, 22.96], [-2.82, 7.01, 22.55], [-5.66, 7.82, 21.61], [-7.63, 6.41, 21.75], [-8.02, 8.56, 20.93], [-9.58, 6.72, 20.33], [-5.29, 5.74, 20.75], [-3.34, 6.93, 20.29], [0.65, 5.25, 33.84], [-2.2, 4.6, 33.34], [2.2, 3.83, 32.59], [0.44, 2.26, 32.47], [-0.15, 4.49, 31.79], [-1.77, 2.83, 31.8], [-3.96, 3.44, 31.14], [-2.41, 5.23, 31.01], [1.68, 4.37, 30.29], [-1.13, 3.75, 29.73], [2.93, 2.93, 28.91], [1.17, 1.37, 28.87], [0.67, 3.64, 28.21], [-1.0, 1.97, 28.21], [-3.18, 2.6, 27.54], [-1.61, 4.37, 27.49], [2.43, 3.55, 26.67], [-0.33, 2.91, 26.16], [-2.99, 3.77, 25.38], [-1.42, 5.57, 25.37], [1.45, 2.79, 24.63], [-0.18, 1.11, 24.56], [0.98, 5.12, 24.15], [-0.82, 3.63, 24.04], [-3.38, 4.4, 23.09], [0.34, 2.12, 22.54], [-1.97, 2.92, 21.95], [-0.58, 4.9, 22.07], [-4.24, 3.74, 21.03], [-1.86, 4.91, 20.21], [1.76, 4.34, 20.86], [-0.11, 3.19, 20.27]], "largest_force_eV_per_A": 0.047}, "notes_on_the_results": {"warnings": ["The joined cell has rearranged, moving an atom of Nb in NbP by 2.0 Å and an atom of Co in CoGe by 1.3 Å, and another search could end elsewhere.", "Alone, the slab of NbP has rearranged, moving an atom of Nb by 2.0 Å, much as in the joined cell. Its bare levels are that slab's, and the work is measured against it.", "The new slab is one more start, and not a search of the face's reconstructions, and the second joined cell is one more placing. A lower joined cell would have a higher work, and could have another line-up and dipole. The comparison with measurements had each search's own bare slabs and joined cell, so it doesn't test a work that is found this way.", "The pairs of endings were ranked before this one was started again, and another could come first if it were too. The standard errors don't allow for that, or for a tie between endings."]}, "run_times": ["structure search with the learned potential PET-MAD and D3 (114 atoms): 179 s on 16 vCPUs (Intel Xeon).", "r²SCAN+rVV10 relaxation of a slab in our DFT code, 7 runs (50 to 114 atoms): 99 to 781 s each on 16 vCPUs (AMD EPYC, Intel Xeon).", "r²SCAN+rVV10 single point of a slab in our DFT code, 7 runs (50 to 114 atoms): 87 to 1,007 s each on 16 vCPUs (Intel Xeon).", "r²SCAN+rVV10 single point of a slab in our DFT code, 2 runs (114 atoms): 133 to 139 s each on 32 vCPUs (AMD EPYC).", "r²SCAN+rVV10 single point of a slab in our DFT code, 2 runs (50 atoms): 77 to 93 s each on 8 vCPUs (AMD EPYC).", "r²SCAN+rVV10 single point of a slab in our DFT code (64 atoms): 191 s on 16 vCPUs (Intel Xeon).", "r²SCAN+rVV10 relaxation of a slab in our DFT code (50 atoms): 90 s on 8 vCPUs (AMD EPYC).", "search of a film's placings with the learned potential PET-MAD and D3 (114 atoms): 62 s on 16 vCPUs (Intel Xeon).", "r²SCAN+rVV10 relaxation of a slab in our DFT code (114 atoms): 1,149 s on 16 vCPUs (Intel Xeon)."]}